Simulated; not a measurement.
{"formula": "C6H3N2SBr", "space_group": "P-1", "property": "spin–orbit splittings at the band edges", "method": {"name": "r²SCAN with spin–orbit coupling", "program": "dft", "known_error": "In our tests on 11 semiconductors with no atom heavier than tellurium, r²SCAN's split-off energies were typically 5% under the measured ones (in Carrier and Wei, arXiv:cond-mat/0403409), while its gaps are usually too narrow, and its spin splittings have had only one test against measurement (Sakano et al., arXiv:1205.3005)."}, "notes": ["The bands, and so the gap, were made self-consistent with spin–orbit coupling, with no atom moved.", "The crystal has an inversion, which with time reversal keeps every level twofold, so no band's spins are split.", "Coordinates of k are in the reciprocal axes of the conventional cell.", "The remaining notes are on the crystal's structure and ground state.", "In a crystal of molecules, the gap in r²SCAN+rVV10 was typically 35 to 45% narrower than by G₀W₀ in our tests."], "values": {"r²SCAN_gap_without_the_coupling_eV": 2.56, "r²SCAN_gap_with_the_coupling_eV": 2.56, "valence_top_at": "Γ", "conduction_bottom_at": "near k = (0.5, 0.42, 0)", "valence_spin_splitting_meV": 0, "valence_spin_splitting_coefficient_α_eV_Å": 0, "conduction_spin_splitting_meV": 0, "conduction_spin_splitting_coefficient_α_eV_Å": 0}, "structure": {"cell": {"a": 6.982, "b": 7.142, "c": 7.582, "alpha": 68.84, "beta": 76.25, "gamma": 69.36}, "sites": [["C", "2i", 0.1661, 0.0702, 0.2378], ["C", "2i", 0.1914, 0.2553, 0.0927], ["C", "2i", 0.2012, 0.8892, 0.1953], ["C", "2i", 0.2539, 0.2609, 0.9057], ["C", "2i", 0.2625, 0.8874, 0.0043], ["C", "2i", 0.2908, 0.0762, 0.8589], ["H", "2i", 0.1224, 0.0733, 0.3839], ["H", "2i", 0.1641, 0.3949, 0.1322], ["H", "2i", 0.2769, 0.4016, 0.7961], ["N", "2i", 0.3053, 0.7253, 0.9374], ["N", "2i", 0.3563, 0.0499, 0.6852], ["S", "2i", 0.378, 0.8088, 0.7125], ["Br", "2i", 0.1789, 0.6375, 0.3869]], "relaxed_in": "r²SCAN+rVV10", "starting_structure": "a measured one from the Crystallography Open Database"}, "ground_state": {"method": "r²SCAN+rVV10", "program": "dft", "energy_above_hull_meV_per_atom": 332, "magnetic_order": "none"}, "notes_on_the_results": {"notes": ["Without the coupling, neither edge is a threefold level that lies clear of the other bands, so no split-off energy is given."]}, "run_times": {"this_property": ["r²SCAN single point, 2 runs (26 atoms): 5 s (36 k-points) and 12 s (120 k-points) on 16 vCPUs (AMD EPYC).", "r²SCAN single point with band energies, 3 runs (26 atoms, 36 k-points): from 7 s (bands at 44 k-points) to 12 s (bands at 145 k-points) on 16 vCPUs (AMD EPYC), summing to 26 s.", "r²SCAN+SOC single point with band energies (26 atoms, 36 k-points, with a search for the band edges over many further k-points): 15 s on 16 vCPUs (AMD EPYC).", "Together these used 15 vCPU-minutes."]}}